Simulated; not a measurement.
{"formula": "ScP", "space_group": "Fm-3m", "property": "surface energy and work function", "of": {"face": "(1 0 0)", "termination": "ScP, with ScP at 2.66 Å beneath it as cut"}, "method": {"name": "r²SCAN on a slab", "program": "dft", "known_error": "In our r²SCAN tests, work functions were 0.2 eV too low on average and up to 0.7 (37 faces of 16 crystals), and five elements' mean surface energies within 21% of measurement; compounds' are untested."}, "notes": ["The surface stress is rough: in our test on one face of a metal, it went from 0.8 to 1.9 N/m with the mesh and the thickness.", "The cut breaks 14.1 Sc–P (2.66 Å) bonds per nm², for the two new faces together.", "The slab is bare and stoichiometric. A learned potential (PET-OMat) chose its cut and starting positions, from which r²SCAN relaxed it. A reconstruction may have been missed, and no other thickness was tried."], "values": {"surface_energy_J_per_m2": 0.84, "work_function_eV": 4.42, "tensile_surface_stress_averaged_over_directions_N_per_m": 1.8, "outer_atoms_move_out_from_slab_middle_A": {"Sc": -0.1, "P": 0.07}}, "structure": {"cell": {"a": 5.318}, "sites": [["Sc", "4a", 0, 0, 0], ["P", "4b", 0.5, 0.5, 0.5]], "relaxed_in": "r²SCAN", "starting_structure": "a measured one from the Crystallography Open Database", "slab": {"atoms": 12, "thickness_A": 16.0, "surface_cell": {"a": 3.76, "b": 3.76, "gamma": 90.0}}}, "ground_state": {"method": "r²SCAN", "program": "dft", "energy_above_hull_meV_per_atom": 0, "magnetic_order": "none"}, "run_times": {"this_property": ["The learned potential PET-OMat, first guess at the structure, which DFT may not use (2 atoms): 8 s on 4 vCPUs (Intel Xeon).", "The learned potential PET-OMat, screening and relaxations of candidate slabs, 3 runs (at most 112 atoms): from 18 s (1 face) to 34 s (7 faces) on 16 vCPUs, summing to 72 s.", "r²SCAN relaxation in a fixed cell, 5 runs (cell with vacuum): from 8 s (12 atoms, 100 k-points, 4 steps) to 23 s (20 atoms, 60 k-points, 4 steps) on 16 vCPUs (AMD EPYC), summing to 91 s.", "r²SCAN single point, 5 runs: from 13 s (12 atoms, 225 k-points, cell with vacuum) to 34 s (2 atoms, 5,775 k-points) on 4 vCPUs (AMD EPYC), summing to 2.0 min.", "r²SCAN single point, 4 runs (cell with vacuum): from 14 s (16 atoms, 165 k-points) to 35 s (32 atoms, 88 k-points) on 16 vCPUs (AMD EPYC), summing to 88 s.", "Together these used 76 vCPU-minutes.", "These runs were for 5 cuts of its faces together."]}}